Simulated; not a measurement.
{"formula": "Rb2PuSe3", "space_group": "C2/m", "property": "magnetic ground state among collinear orders", "method": {"name": "r²SCAN+rVV10", "program": "dft", "known_error": "On compounds of Ce, Yb and the actinides in our tests, it told rightly whether a magnet has a net moment or is an antiferromagnet in 29 of 41, and gave moments to 30 of 43 that have no magnetic order."}, "notes": ["The moments are spins alone, and a site's is that within a sphere whose radius is about 0.4 of its atom's shortest bond.", "A label such as Se1 counts that element's sites, in the structure's order.", "The values with spin–orbit coupling rest on a further run, with no atom moved and the spins started along c. All the others leave it out. A small change in an actinide's spin doesn't show that the coupling matters little.", "A partly filled 5f shell has several states in r²SCAN, and a calculation can end in one that is up to 0.1 eV per atom above the lowest, with another gap and another ranking of the magnetic orders.", "The moments on plutonium are the spins alone, without the orbital moment, which opposes the spin and is usually as large or larger. The real moments on plutonium, and their order, may be quite different, or they may vanish. With five 5f electrons plutonium's real moment is about 1 μB at most, and with six it is zero, so a larger spin here doesn't mean a larger real moment.", "r²SCAN puts the filled 5f levels of plutonium too high and the empty ones too low, so the real gap may be much wider than r²SCAN's.", "With spin–orbit coupling a gap in r²SCAN+rVV10 is usually too narrow, so it needn't be nearer the real one than the gap without."], "caution": "Some of these results are doubtful; see the notes after them.", "structure": {"cell": {"a": 7.612, "b": 13.293, "c": 8.248, "beta": 108.5}, "sites": [["Rb", "2a", 0, 0, 0], ["Rb", "2d", 0, 0.5, 0.5], ["Rb", "4g", 0, 0.3498, 0], ["Pu", "4h", 0, 0.168, 0.5], ["Se", "4i", 0.1873, 0, 0.6964], ["Se", "8j", 0.2404, 0.191, 0.2964]], "relaxed_in": "r²SCAN+rVV10", "starting_structure": "a calculated one from the Alexandria database"}, "values": {"magnetic_order": "ferromagnetic", "kind_of_order_is_decided_in_this_method": false, "net_moment_μB_per_formula_unit": 4.0, "magnetisation_T": 0.24, "site_moments_μB": {"Pu": 4.25, "Se1": -0.11, "Se2": -0.13}, "with_spin_orbit": {"sizes_of_spin_moments_μB": {"Pu": 4.03}, "net_spin_moment_μB_per_formula_unit": 3.88}, "without_it_on_the_same_k_points": {"sizes_of_spin_moments_μB": {"Pu": 4.25}, "net_spin_moment_μB_per_formula_unit": 4.0}, "list_of_orders": null}, "ground_state": {"method": "r²SCAN+rVV10", "program": "dft", "energy_above_hull_meV_per_atom": 6}, "notes_on_the_results": {"notes": ["The magnetic order is undecided, since the states that were compared may fill their orbitals differently. The values are for the one that ends lowest.", "This is the lowest state found from ten collinear starts. Another order may be as low or lower, so the one that is given isn't established.", "The rougher runs and the final ones disagree by far more than their k-points explain, so they probably reached different fillings of the orbitals. So the differences from parallel spins in rougher runs aren't couplings of the spins, and the order is in doubt.", "A run with spin–orbit coupling can settle in several states, so it was started both afresh and from the saved density of a run without the coupling. The start from the density gives the values with the coupling, since it ended 9 meV per Pu atom below the fresh start, which had a gap of 0.35 eV. These starts can't rule out a still lower state. Each run that read the density was on the DFT code, and its time includes a repeat of the run that saved it."]}}